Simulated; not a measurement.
{"formula": "LaMg4Ga2", "space_group": "P4_2/mnm", "property": "electric field gradients and quadrupole couplings", "method": {"name": "r²SCAN", "program": "dft", "known_error": "In our tests on 74 crystals, 83 quadrupole couplings of various elements lay typically 10% from the measured ones, and within 25% four times in five, though small ones can be far off."}, "notes": ["The gradients are for atoms at rest. Vzz is the tensor's principal value of largest size. A coupling is the size of eQVzz/h, for the isotope's tabulated quadrupole moment Q (Stone, IAEA, INDC(NDS)-0833, 2021)."], "caution": "Some of these results are doubtful; see the notes after them.", "structure": {"cell": {"a": 8.482, "c": 4.433}, "sites": [["La", "2a", 0, 0, 0], ["Mg", "8i", 0.1646, 0.5919, 0], ["Ga", "4f", 0.2916, 0.2916, 0]], "relaxed_in": "r²SCAN", "starting_structure": "a calculated one from the Alexandria database"}, "values": {"sites": {"La": {"Vzz_1e21_V_per_m2": -0.86, "asymmetry": 0.95, "isotope": "139La", "quadrupole_coupling_size_MHz": 4.29, "highest_NQR_line_MHz": 0.829}, "Mg": {"Vzz_1e21_V_per_m2": 0.57, "asymmetry": 0.56, "isotope": "25Mg", "quadrupole_coupling_size_MHz": 2.76, "highest_NQR_line_MHz": 0.785}, "Ga": {"Vzz_1e21_V_per_m2": 4.64, "asymmetry": 0.09, "Vzz_axis": "at right angles to c", "isotope": "69Ga", "quadrupole_coupling_size_MHz": 19.2, "highest_NQR_line_MHz": 9.61}}}, "ground_state": {"method": "r²SCAN", "program": "dft", "energy_above_hull_meV_per_atom": 37, "magnetic_order": "none"}, "notes_on_the_results": {"notes": ["Among the atoms of Ga, Vzz lies along 2 different directions.", "By Löwdin's projections, Ga's p orbital along the axis of Vzz holds 1.14 electrons, and the two across it 1.17 each on average. These counts move charge from anions to cations, so they compare only between sites with like neighbours, and to about 0.03 electron. In our tests an imbalance of under 0.2 electron followed the gradient poorly.", "At La and Mg, a coarser mesh of k-points may change the gradient by up to a quarter, or by 0.04 × 10²¹ V/m² where it is small.", "Where the asymmetry is near 1, Vzz's sign and axis say little.", "The remaining notes are on the crystal's structure and ground state.", "Another structure of this formula, one from Alexandria in space group Cmmm, lies 31 meV per atom below the crystal."]}, "run_times": {"this_property": ["r²SCAN single point with electric field gradients (14 atoms, 576 k-points): 20 s on 16 vCPUs (Intel Xeon).", "r²SCAN single point with electric field gradients (14 atoms, 300 k-points): 21 s on 4 vCPUs (AMD EPYC).", "r²SCAN single point (14 atoms, 300 k-points): 56 s on 4 vCPUs (Intel Xeon).", "Together these used 10 vCPU-minutes."]}}